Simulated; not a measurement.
{"formula": "AgGa2Al6", "space_group": "C2/c", "property": "orbital make-up of the electronic states", "method": {"name": "r²SCAN, with Löwdin's projections of the states", "program": "our DFT code", "known_error": "In our tests on 61 crystals, our DFT code and VASP agreed within 0.05 eV on a centre and 1 point on a share nine times in ten, but another choice of orbitals often changes a share by 10 to 60% of itself, and typically moves a centre by 0.1 eV, or by 0.3 for an early metal's d and 0.7 for a metal's p."}, "notes": ["Our DFT code projects the states on free atoms' orbitals, made orthogonal by Löwdin's method, and our own script averages over energy, so counts and shares are approximate.", "A shell's centre is the mean energy of the middle 80% of its filled states, over all its element's atoms, and its marks are the means around their 10% and 90% points. Its count includes its share of the bonds, so a formally empty shell has one too.", "Energies are from the Fermi level, and states are counted down to −12 eV, or −17 for Ga 4s, Ga 4p and Al 3p. A shell may have gaps between its marks, so its centre is a mean and needn't be a level. Weight in a distant band can pull a mark far out, and the centre too.", "Densities of states are of both spins, and are converged to about 5%, except beside narrow peaks and in dips. Those at the Fermi level are averaged over about 0.1 eV, so beside a steep edge they take in its tail.", "The rest of the states lies in shells that aren't named, such as most elements' outer s, or in no orbital, as between the atoms. Most metals' empty p shells aren't projected on, so their neighbours' counts and shares take in part of that weight."], "structure": {"cell": {"a": 9.587, "b": 10.332, "c": 6.507, "beta": 99.57}, "sites": [["Ag", "4e", 0, 0.1095, 0.25], ["Ga", "8f", 0.1339, 0.4327, 0.3398], ["Al", "8f", 0.0519, 0.3072, 0.9659], ["Al", "8f", 0.1682, 0.0748, 0.9119], ["Al", "8f", 0.2367, 0.3077, 0.697]], "relaxed_in": "r²SCAN", "starting_structure": "a calculated one from the Alexandria database"}, "values": {"filled_shells": {"Ag 4d": {"electrons_per_atom": 9.7, "centre_eV": -5.97, "lower_mark_eV": -6.7, "upper_mark_eV": -4.8}, "Ga 4s": {"electrons_per_atom": 1.1, "centre_eV": -6.07, "lower_mark_eV": -10.4, "upper_mark_eV": -1.2}, "Ga 4p": {"electrons_per_atom": 2.1, "centre_eV": -4.24, "lower_mark_eV": -8.8, "upper_mark_eV": -0.9}, "Al 3p": {"electrons_per_atom": 2.0, "centre_eV": -4.29, "lower_mark_eV": -8.9, "upper_mark_eV": -0.9}}, "states_at_the_fermi_level_per_eV_per_atom": 0.36, "mean_states_per_eV_per_atom_in_ranges_from_the_fermi_level": {"−1.5 to 0 eV": 0.32, "−0.3 to 0 eV": 0.36, "0 to 0.3 eV": 0.36, "0 to 1.5 eV": 0.39}, "shares_at_the_fermi_level_percent": {"Al 3p": 44, "Ga 4p": 15, "Ga 4s": 7, "Ag 4d": 2, "the rest": 32}, "states_at_the_fermi_level_per_eV_per_atom_of_its_element": {"Ag 4d": 0.067, "Ga 4s": 0.11, "Ga 4p": 0.25, "Al 3p": 0.24}}, "ground_state": {"method": "r²SCAN", "program": "our DFT code", "energy_above_hull_meV_per_atom": 140, "magnetic_order": "none"}, "notes_on_the_results": {"notes": ["Within 1.5 eV of the Fermi level the density of states, per eV and atom and averaged over about 0.1 eV, is highest (0.42) at +1.40 eV. Within 1.5 eV of the Fermi level it is lowest (0.28) at −0.75 eV."]}, "run_times": {"this_property": ["Our DFT code, r²SCAN single point with density of states (18 atoms, 150 k-points, 10×10×10 k-mesh for the density of states): 97 s on 16 vCPUs (Intel Xeon)."]}}